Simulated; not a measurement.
{"formula": "Cs2NaInBr4", "space_group": "P2/m", "property": "electric field gradients and quadrupole couplings", "method": {"name": "r²SCAN+rVV10", "program": "dft", "known_error": "In our tests on 74 crystals, 83 quadrupole couplings of various elements lay typically 10% from the measured ones, and within 25% four times in five, though small ones can be far off."}, "notes": ["The gradients are for atoms at rest. Vzz is the tensor's principal value of largest size. A coupling is the size of eQVzz/h, for the isotope's tabulated quadrupole moment Q (Stone, IAEA, INDC(NDS)-0833, 2021). A site's number counts its element's sites in the structure's order.", "Spin–orbit coupling is left out, which can move the gradients at and beside In. In our tests it moved some heavy elements' by next to nothing, and Bi's in Bi₂Se₃ by over half.", "The remaining notes are on the crystal's structure and ground state.", "The gap of a halide in r²SCAN+rVV10 is typically 25 to 35% too narrow, by our tests."], "values": {"sites": {"Cs1": {"Vzz_1e21_V_per_m2": -7.2, "asymmetry": 0.18, "isotope": "133Cs", "quadrupole_coupling_size_MHz": 0.597, "highest_NQR_line_MHz": 0.128}, "Cs2": {"Vzz_1e21_V_per_m2": -5.25, "asymmetry": 0.29, "isotope": "133Cs", "quadrupole_coupling_size_MHz": 0.435, "highest_NQR_line_MHz": 0.092}, "Na": {"Vzz_1e21_V_per_m2": 0.29, "asymmetry": 0.25, "isotope": "23Na", "quadrupole_coupling_size_MHz": 0.74, "highest_NQR_line_MHz": 0.374}, "In": {"Vzz_1e21_V_per_m2": 1.71, "asymmetry": 0.7, "isotope": "115In", "quadrupole_coupling_size_MHz": 32.0, "highest_NQR_line_MHz": 5.11}, "Br1": {"Vzz_1e21_V_per_m2": -1.62, "asymmetry": 0.22, "Vzz_axis": "at 63° to its shortest bond (to Na)", "isotope": "79Br", "quadrupole_coupling_size_MHz": 12.1, "highest_NQR_line_MHz": 6.08}, "Br2": {"Vzz_1e21_V_per_m2": 1.68, "asymmetry": 0.14, "Vzz_axis": "at 37° to its shortest bond (to Na)", "isotope": "79Br", "quadrupole_coupling_size_MHz": 12.6, "highest_NQR_line_MHz": 6.31}}}, "structure": {"cell": {"a": 8.284, "b": 4.707, "c": 8.266, "beta": 108.73}, "sites": [["Cs", "1a", 0, 0, 0], ["Cs", "1e", 0.5, 0.5, 0], ["Na", "1f", 0, 0.5, 0.5], ["In", "1g", 0.5, 0, 0.5], ["Br", "2m", 0.2221, 0, 0.7065], ["Br", "2n", 0.2445, 0.5, 0.2888]], "relaxed_in": "r²SCAN+rVV10", "starting_structure": "a calculated one from the Alexandria database"}, "ground_state": {"method": "r²SCAN+rVV10", "program": "dft", "energy_above_hull_meV_per_atom": 86, "magnetic_order": "none"}, "notes_on_the_results": {"notes": ["By Löwdin's projections, Br1's p orbital along the axis of Vzz holds 1.83 electrons, and the two across it 1.84 each on average; Br2's p orbital along the axis of Vzz holds 1.82 electrons, and the two across it 1.81 each on average. These counts move charge from anions to cations, so they compare only between sites with like neighbours, and to about 0.03 electron. In our tests an imbalance of under 0.2 electron followed the gradient poorly."]}, "run_times": {"this_property": ["r²SCAN+rVV10 single point with electric field gradients (8 atoms, 120 k-points): 22 s on 4 vCPUs (Intel Xeon).", "r²SCAN+rVV10 single point (8 atoms, 120 k-points): 9 s on 4 vCPUs (AMD EPYC).", "Together these used 2.1 vCPU-minutes."]}}